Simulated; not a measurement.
{"material": "amorphous ZrO₂ on Ge₇Sn", "family": "amorphous insulators on silicon, germanium and other cubic channels", "design": {"channel": "Ge7Sn", "host": "Zr", "guest": null, "share": 0.1, "nitrogen": 0}, "what": "one periodic stack of amorphous ZrO₂ and Ge₇Sn(001), with two interfaces", "formula": "Sn12Zr43Ge76O102", "method": "A stack is periodic, with two abrupt interfaces on Ge₇Sn(001), and has no native oxide, interlayer, hydrogen or fixed charge. The insulator has just enough extra anions to take the electrons of the faces' cut bonds. The channel is an unstrained, ordered cell of eight atoms, and not a random alloy. The insulator was melted and quenched between the faces by the learned potential PET-MAD, with every mass set to 25 u, under restraints that keep the channel whole, its back bonds free of anions, the anions apart and the film unpolarised. Then r²SCAN relaxed it for up to about eight steps at one k-point, with the channel's inner planes held, and lined up the two sides by the potentials at their atoms. The insulator's edges are medians over 6 cells of the glass alone, which PET-MAD quenched and r²SCAN relaxed. They are from PBE0 with 1/ε∞ of exact exchange, in one snapshot of PET-MAD's zero-point and 300 K vibrations. The channel's edges are HSE06's at r²SCAN's lattice, with the valence edge raised as spin–orbit coupling raises r²SCAN's. The code is our DFT code, but for the channel's lattice and spin–orbit shift and the glass's ε∞, which are VASP's.", "check_against_measurements": {"summary": "This method failed its check, against internal photoemission from one group on 12 channels and photoemission from seven groups on silicon. Between channels, a change in the insulator's conduction edge over the channel's valence edge was 0.68 eV off (root mean square), where 0.5 was allowed and predicting no change gives 0.70. A change of insulator was 0.69 eV off for electrons, against 0.64, and 0.87 for holes, against 0.92. Without silica, both were about twice as far off as predicting no change. Against internal photoemission, the conduction edges of insulators other than silica lay 0.5 eV too low on silicon, on average, and 0.5 eV too high on germanium. Barriers for holes were 0.7 eV too high on average, and Al₂O₃'s and HfO₂'s on silicon 0.9 to 2.3 eV too high. Nine of the alloy channels weren't compared, SiGe among them. The channel's gap, which the barrier for electrons subtracts, is unchecked, as are the density, the permittivity and the bonds.", "properties": {}}, "caveats": ["The potential feels no long-range field, and it sets where the ions near the interface end up, and so the interface's dipole. Melting eight pairs again in r²SCAN moved their mean barriers by up to 0.7 eV, and the standard errors leave that out.", "A stack has a gap if r²SCAN gives it over 0.3 eV at its one k-point. The others are averaged in, and the mean is unsound if they are the majority.", "By our own rule, a cell is partly crystallised if its cations' strongest Bragg peak is over half a perfect crystal's. Glassy ones have 0.15 to 0.4 of it, and some lie between.", "The hybrid's gaps of these glasses can miss those of real films by about 2 eV either way. Silica's is 9.9 eV against a measured 8.9 (Afanas'ev and Stesmans, 2000)."], "caution": "Some of these results are doubtful; see the notes after them.", "this_stack": {"electron_barrier_ev": 2.689, "hole_barrier_ev": 2.739, "r2scan_gap_at_one_k_point_ev": 0.799}, "mean_of_all_stacks": {"electron_barrier_ev": 2.315, "hole_barrier_ev": 3.113, "percent_with_a_gap": 90.0}, "partly_crystallised": false, "strongest_bragg_peak_of_the_cations": 0.223, "mean_atom_of_the_channel_faces": {"bonds_to_insulator_anions": 1.938, "bonds_to_insulator_cations": 0.0, "bonds_along_the_face": 0.125, "share_with_under_four_bonds": 0.0}, "largest_force_left_ev_angstrom": 0.487, "quench_ps": 13.8, "structure_from_learned_potential": {"lattice_angstrom": [[11.592, 0.0, 0.0], [0.0, 11.592, 0.0], [0.0, 0.0, 32.353]], "sites_fractional": [["Ge", 0.0498, 0.9999, 0.4625], ["Ge", 0.2167, 0.2288, 0.4453], ["Ge", 0.9921, 0.4582, 0.4489], ["Ge", 0.2788, 0.778, 0.4505], ["Ge", 0.4991, 0.9631, 0.4462], ["Ge", 0.8113, 0.3241, 0.4505], ["Ge", 0.5358, 0.4943, 0.4536], ["Ge", 0.7149, 0.7218, 0.4492], ["Ge", 0.1198, 0.3658, 0.3992], ["Sn", 0.386, 0.1246, 0.4072], ["Ge", 0.1381, 0.8813, 0.405], ["Sn", 0.3763, 0.609, 0.4094], ["Ge", 0.6484, 0.3815, 0.4029], ["Sn", 0.8523, 0.1271, 0.4129], ["Ge", 0.6167, 0.8524, 0.3989], ["Sn", 0.8881, 0.6265, 0.4097], ["Ge", 0.994, 0.2398, 0.3587], ["Ge", 0.2536, 0.0039, 0.3583], ["Ge", 0.0086, 0.7593, 0.3611], ["Ge", 0.2445, 0.4941, 0.359], ["Ge", 0.512, 0.2583, 0.3606], ["Ge", 0.7401, 0.9897, 0.3603], ["Ge", 0.4917, 0.7378, 0.3566], ["Ge", 0.7578, 0.5087, 0.3576], ["Ge", 0.125, 0.125, 0.315], ["Ge", 0.375, 0.375, 0.315], ["Ge", 0.125, 0.625, 0.315], ["Ge", 0.375, 0.875, 0.315], ["Ge", 0.625, 0.125, 0.315], ["Ge", 0.875, 0.375, 0.315], ["Ge", 0.625, 0.625, 0.315], ["Ge", 0.875, 0.875, 0.315], ["Ge", 0.0041, 0.9959, 0.2717], ["Ge", 0.2459, 0.2541, 0.2717], ["Ge", 0.0041, 0.4959, 0.2717], ["Ge", 0.2459, 0.7541, 0.2717], ["Ge", 0.5041, 0.9959, 0.2717], ["Ge", 0.7459, 0.2541, 0.2717], ["Ge", 0.5041, 0.4959, 0.2717], ["Ge", 0.7459, 0.7541, 0.2717], ["Ge", 0.125, 0.375, 0.2254], ["Sn", 0.375, 0.125, 0.2254], ["Ge", 0.125, 0.875, 0.2254], ["Sn", 0.375, 0.625, 0.2254], ["Ge", 0.625, 0.375, 0.2254], ["Sn", 0.875, 0.125, 0.2254], ["Ge", 0.625, 0.875, 0.2254], ["Sn", 0.875, 0.625, 0.2254], ["Ge", 0.0041, 0.2541, 0.1792], ["Ge", 0.2459, 0.9959, 0.1792], ["Ge", 0.0041, 0.7541, 0.1792], ["Ge", 0.2459, 0.4959, 0.1792], ["Ge", 0.5041, 0.2541, 0.1792], ["Ge", 0.7459, 0.9959, 0.1792], ["Ge", 0.5041, 0.7541, 0.1792], ["Ge", 0.7459, 0.4959, 0.1792], ["Ge", 0.125, 0.125, 0.1358], ["Ge", 0.375, 0.375, 0.1358], ["Ge", 0.125, 0.625, 0.1358], ["Ge", 0.375, 0.875, 0.1358], ["Ge", 0.625, 0.125, 0.1358], ["Ge", 0.875, 0.375, 0.1358], ["Ge", 0.625, 0.625, 0.1358], ["Ge", 0.875, 0.875, 0.1358], ["Ge", 0.9964, 0.0033, 0.0891], ["Ge", 0.2481, 0.2506, 0.0938], ["Ge", 0.0016, 0.4938, 0.0881], ["Ge", 0.2429, 0.7555, 0.0919], ["Ge", 0.5092, 0.9982, 0.0929], ["Ge", 0.7501, 0.2511, 0.0876], ["Ge", 0.5064, 0.5017, 0.0919], ["Ge", 0.7472, 0.7503, 0.0901], ["Ge", 0.1228, 0.3538, 0.0458], ["Sn", 0.3862, 0.1343, 0.0468], ["Ge", 0.1214, 0.8776, 0.0455], ["Sn", 0.3797, 0.6363, 0.0456], ["Ge", 0.6238, 0.381, 0.0445], ["Sn", 0.8852, 0.1333, 0.0331], ["Ge", 0.6256, 0.8787, 0.046], ["Sn", 0.8747, 0.6265, 0.0377], ["Ge", 0.0605, 0.2167, 0.9828], ["Ge", 0.2483, 0.0049, 0.0052], ["Ge", 0.0022, 0.77, 0.9906], ["Ge", 0.2615, 0.4747, 0.0103], ["Ge", 0.4762, 0.2943, 0.9985], ["Ge", 0.7724, 0.9628, 0.9943], ["Ge", 0.4576, 0.8112, 0.001], ["Ge", 0.756, 0.4746, 0.9919], ["O", 0.9263, 0.5266, 0.6419], ["O", 0.1013, 0.4385, 0.8217], ["O", 0.2473, 0.8088, 0.7531], ["Zr", 0.7272, 0.2122, 0.6481], ["O", 0.1373, 0.8286, 0.6004], ["Zr", 0.1737, 0.5897, 0.5317], ["O", 0.3942, 0.2479, 0.6942], ["Zr", 0.3262, 0.8328, 0.6155], ["O", 0.0678, 0.1781, 0.849], ["O", 0.1342, 0.245, 0.767], ["Zr", 0.757, 0.1288, 0.7655], ["O", 0.3702, 0.2155, 0.5915], ["Zr", 0.2962, 0.5776, 0.6811], ["O", 0.4447, 0.6874, 0.6256], ["O", 0.5396, 0.7768, 0.9579], ["O", 0.7567, 0.3037, 0.5004], ["O", 0.5718, 0.1558, 0.7732], ["Zr", 0.5349, 0.087, 0.8329], ["O", 0.3624, 0.3872, 0.9815], ["O", 0.713, 0.4791, 0.9357], ["O", 0.624, 0.5967, 0.7533], ["O", 0.162, 0.098, 0.972], ["O", 0.3503, 0.9088, 0.9797], ["O", 0.89, 0.871, 0.9714], ["Zr", 0.1245, 0.3327, 0.8751], ["Zr", 0.7058, 0.4745, 0.7878], ["Zr", 0.9977, 0.5825, 0.8425], ["Zr", 0.3785, 0.6988, 0.8548], ["Zr", 0.4447, 0.571, 0.7615], ["Zr", 0.0238, 0.3962, 0.6684], ["O", 0.6618, 0.1338, 0.704], ["O", 0.8918, 0.017, 0.4648], ["Zr", 0.5778, 0.7285, 0.668], ["O", 0.8137, 0.0644, 0.6335], ["O", 0.8947, 0.2046, 0.7945], ["O", 0.3044, 0.8356, 0.8289], ["O", 0.0991, 0.9721, 0.5121], ["Zr", 0.0498, 0.9496, 0.5703], ["Zr", 0.1821, 0.608, 0.9185], ["O", 0.5102, 0.2554, 0.8594], ["O", 0.5429, 0.7269, 0.8746], ["O", 0.1632, 0.665, 0.8552], ["O", 0.0261, 0.7059, 0.6936], ["O", 0.1845, 0.0333, 0.7391], ["O", 0.6011, 0.3335, 0.6704], ["O", 0.0429, 0.2799, 0.9326], ["O", 0.5164, 0.4744, 0.8907], ["O", 0.2621, 0.4437, 0.8951], ["O", 0.2003, 0.7178, 0.491], ["O", 0.3737, 0.9538, 0.5752], ["Zr", 0.4548, 0.3016, 0.6381], ["Zr", 0.5017, 0.0675, 0.5777], ["O", 0.4685, 0.7284, 0.7893], ["Zr", 0.1451, 0.8641, 0.7063], ["Zr", 0.4101, 0.554, 0.5878], ["Zr", 0.7834, 0.6071, 0.6152], ["O", 0.2725, 0.2654, 0.4939], ["O", 0.0549, 0.6102, 0.5723], ["O", 0.3762, 0.5442, 0.8227], ["O", 0.0543, 0.6518, 0.7842], ["Zr", 0.0048, 0.3413, 0.784], ["O", 0.7518, 0.7796, 0.8974], ["Zr", 0.1297, 0.8092, 0.8095], ["Zr", 0.5546, 0.2819, 0.7328], ["O", 0.0769, 0.4923, 0.492], ["Zr", 0.6028, 0.8702, 0.9123], ["O", 0.8811, 0.394, 0.9782], ["O", 0.6992, 0.2579, 0.5904], ["O", 0.6828, 0.5925, 0.6627], ["O", 0.5595, 0.8318, 0.7236], ["O", 0.6577, 0.9746, 0.5666], ["Zr", 0.3953, 0.9007, 0.7762], ["Zr", 0.2635, 0.1139, 0.6963], ["O", 0.6721, 0.7522, 0.6074], ["O", 0.811, 0.7344, 0.7429], ["O", 0.5235, 0.9959, 0.8841], ["O", 0.5181, 0.1892, 0.5329], ["O", 0.3297, 0.6849, 0.9129], ["O", 0.5551, 0.9223, 0.8028], ["Zr", 0.9116, 0.8447, 0.8998], ["O", 0.2964, 0.6814, 0.5719], ["Zr", 0.9786, 0.1097, 0.6614], ["Zr", 0.0593, 0.6748, 0.63], ["O", 0.973, 0.7703, 0.8487], ["O", 0.369, 0.4622, 0.639], ["Zr", 0.6509, 0.7782, 0.7776], ["O", 0.0473, 0.4957, 0.8989], ["Zr", 0.7747, 0.8912, 0.6125], ["O", 0.0854, 0.1461, 0.4511], ["O", 0.4523, 0.6362, 0.7014], ["O", 0.6255, 0.6114, 0.4709], ["Zr", 0.7519, 0.961, 0.5125], ["Zr", 0.5596, 0.9883, 0.6909], ["Zr", 0.8868, 0.4128, 0.9145], ["O", 0.2475, 0.9715, 0.6621], ["O", 0.782, 0.2623, 0.9028], ["O", 0.5138, 0.4086, 0.7728], ["O", 0.2699, 0.2666, 0.8434], ["O", 0.2997, 0.4672, 0.5475], ["O", 0.8799, 0.9304, 0.558], ["O", 0.7213, 0.3238, 0.7524], ["O", 0.4881, 0.891, 0.6461], ["Zr", 0.3885, 0.3057, 0.5362], ["Zr", 0.617, 0.3302, 0.9016], ["O", 0.1194, 0.9725, 0.8199], ["Zr", 0.6621, 0.367, 0.5467], ["O", 0.9383, 0.3414, 0.8583], ["O", 0.0452, 0.0845, 0.6039], ["O", 0.7495, 0.9471, 0.7637], ["O", 0.0464, 0.7458, 0.9371], ["Zr", 0.6754, 0.6024, 0.8781], ["O", 0.9064, 0.0065, 0.8849], ["O", 0.7059, 0.6563, 0.8208], ["O", 0.1167, 0.2244, 0.6738], ["O", 0.1449, 0.5164, 0.6513], ["O", 0.8543, 0.5697, 0.8822], ["O", 0.5059, 0.402, 0.5804], ["O", 0.9979, 0.4413, 0.7258], ["O", 0.7323, 0.5096, 0.5674], ["O", 0.3899, 0.8735, 0.4698], ["O", 0.546, 0.1233, 0.6353], ["O", 0.6891, 0.4377, 0.8471], ["Zr", 0.9471, 0.6244, 0.7406], ["O", 0.6121, 0.0054, 0.4802], ["O", 0.1733, 0.5542, 0.9766], ["O", 0.7219, 0.1128, 0.8311], ["O", 0.291, 0.5167, 0.7356], ["O", 0.696, 0.9791, 0.9485], ["O", 0.4142, 0.0179, 0.7218], ["O", 0.8827, 0.5047, 0.7896], ["Zr", 0.8724, 0.9016, 0.7217], ["Zr", 0.3871, 0.3975, 0.8564], ["O", 0.2282, 0.7368, 0.6642], ["O", 0.8912, 0.2761, 0.6575], ["O", 0.7241, 0.8822, 0.6739], ["O", 0.9994, 0.9369, 0.6744], ["O", 0.7512, 0.8033, 0.4938], ["O", 0.366, 0.0585, 0.8067], ["O", 0.0184, 0.8611, 0.753], ["Zr", 0.192, 0.1231, 0.8076], ["O", 0.8835, 0.083, 0.7193], ["Zr", 0.8775, 0.1647, 0.8589], ["O", 0.5499, 0.2654, 0.9526], ["O", 0.8965, 0.7538, 0.6171], ["O", 0.5149, 0.416, 0.5006]]}, "structure_after_r2scan": {"lattice_angstrom": [[11.592, 0.0, 0.0], [0.0, 11.592, 0.0], [0.0, 0.0, 32.353]], "sites_fractional": [["Ge", 0.0473, 0.9962, 0.4627], ["Ge", 0.2135, 0.2233, 0.4441], ["Ge", 0.9892, 0.4543, 0.4482], ["Ge", 0.2748, 0.7747, 0.4512], ["Ge", 0.4964, 0.9563, 0.4488], ["Ge", 0.8126, 0.3202, 0.451], ["Ge", 0.5375, 0.492, 0.455], ["Ge", 0.7157, 0.7178, 0.45], ["Ge", 0.1192, 0.3642, 0.3989], ["Sn", 0.3866, 0.1204, 0.4084], ["Ge", 0.136, 0.8789, 0.405], ["Sn", 0.3768, 0.6074, 0.4104], ["Ge", 0.6479, 0.3781, 0.4036], ["Sn", 0.8546, 0.1262, 0.413], ["Ge", 0.6168, 0.8504, 0.4006], ["Sn", 0.8869, 0.6245, 0.4097], ["Ge", 0.9927, 0.2393, 0.358], ["Ge", 0.2531, 0.002, 0.3583], ["Ge", 0.007, 0.757, 0.3602], ["Ge", 0.2442, 0.4934, 0.3587], ["Ge", 0.5107, 0.2566, 0.3605], ["Ge", 0.7407, 0.9887, 0.3607], ["Ge", 0.4922, 0.7376, 0.3569], ["Ge", 0.7552, 0.5065, 0.3576], ["Ge", 0.125, 0.125, 0.315], ["Ge", 0.375, 0.375, 0.315], ["Ge", 0.125, 0.625, 0.315], ["Ge", 0.375, 0.875, 0.315], ["Ge", 0.625, 0.125, 0.315], ["Ge", 0.875, 0.375, 0.315], ["Ge", 0.625, 0.625, 0.315], ["Ge", 0.875, 0.875, 0.315], ["Ge", 0.0041, 0.9959, 0.2717], ["Ge", 0.2459, 0.2541, 0.2717], ["Ge", 0.0041, 0.4959, 0.2717], ["Ge", 0.2459, 0.7541, 0.2717], ["Ge", 0.5041, 0.9959, 0.2717], ["Ge", 0.7459, 0.2541, 0.2717], ["Ge", 0.5041, 0.4959, 0.2717], ["Ge", 0.7459, 0.7541, 0.2717], ["Ge", 0.125, 0.375, 0.2254], ["Sn", 0.375, 0.125, 0.2254], ["Ge", 0.125, 0.875, 0.2254], ["Sn", 0.375, 0.625, 0.2254], ["Ge", 0.625, 0.375, 0.2254], ["Sn", 0.875, 0.125, 0.2254], ["Ge", 0.625, 0.875, 0.2254], ["Sn", 0.875, 0.625, 0.2254], ["Ge", 0.0041, 0.2541, 0.1792], ["Ge", 0.2459, 0.9959, 0.1792], ["Ge", 0.0041, 0.7541, 0.1792], ["Ge", 0.2459, 0.4959, 0.1792], ["Ge", 0.5041, 0.2541, 0.1792], ["Ge", 0.7459, 0.9959, 0.1792], ["Ge", 0.5041, 0.7541, 0.1792], ["Ge", 0.7459, 0.4959, 0.1792], ["Ge", 0.125, 0.125, 0.1358], ["Ge", 0.375, 0.375, 0.1358], ["Ge", 0.125, 0.625, 0.1358], ["Ge", 0.375, 0.875, 0.1358], ["Ge", 0.625, 0.125, 0.1358], ["Ge", 0.875, 0.375, 0.1358], ["Ge", 0.625, 0.625, 0.1358], ["Ge", 0.875, 0.875, 0.1358], ["Ge", 0.9941, 0.0046, 0.0899], ["Ge", 0.2459, 0.2532, 0.0942], ["Ge", 0.9994, 0.4945, 0.0884], ["Ge", 0.2406, 0.7561, 0.093], ["Ge", 0.5083, 0.0003, 0.0936], ["Ge", 0.7483, 0.2529, 0.0883], ["Ge", 0.5045, 0.5045, 0.0928], ["Ge", 0.7463, 0.7504, 0.091], ["Ge", 0.1222, 0.3586, 0.0461], ["Sn", 0.384, 0.1359, 0.0481], ["Ge", 0.1176, 0.8779, 0.0474], ["Sn", 0.3755, 0.6364, 0.0466], ["Ge", 0.62, 0.3822, 0.0464], ["Sn", 0.8809, 0.1342, 0.0337], ["Ge", 0.6224, 0.8772, 0.0483], ["Sn", 0.8716, 0.627, 0.0378], ["Ge", 0.0579, 0.2202, 0.9861], ["Ge", 0.2446, 0.006, 0.009], ["Ge", 0.9946, 0.7765, 0.993], ["Ge", 0.2584, 0.4788, 0.0105], ["Ge", 0.4728, 0.2958, 0.0012], ["Ge", 0.7643, 0.9647, 0.998], ["Ge", 0.4557, 0.8108, 0.004], ["Ge", 0.7505, 0.4752, 0.9942], ["O", 0.9193, 0.5294, 0.6451], ["O", 0.0933, 0.4403, 0.8226], ["O", 0.236, 0.8027, 0.7532], ["Zr", 0.728, 0.2039, 0.6484], ["O", 0.145, 0.8294, 0.5982], ["Zr", 0.1731, 0.5801, 0.5302], ["O", 0.3801, 0.2461, 0.6969], ["Zr", 0.3296, 0.8088, 0.6067], ["O", 0.0535, 0.196, 0.8451], ["O", 0.1475, 0.2327, 0.7666], ["Zr", 0.7514, 0.1304, 0.7646], ["O", 0.3636, 0.2027, 0.5893], ["Zr", 0.2943, 0.5769, 0.6792], ["O", 0.4413, 0.6688, 0.6257], ["O", 0.5321, 0.7743, 0.96], ["O", 0.7586, 0.3081, 0.5013], ["O", 0.566, 0.1596, 0.774], ["Zr", 0.5331, 0.0904, 0.8345], ["O", 0.359, 0.3872, 0.9837], ["O", 0.7046, 0.4826, 0.9388], ["O", 0.6134, 0.6021, 0.7566], ["O", 0.1581, 0.1011, 0.9765], ["O", 0.3481, 0.9099, 0.9842], ["O", 0.8826, 0.8765, 0.9744], ["Zr", 0.1147, 0.3407, 0.8785], ["Zr", 0.6944, 0.4752, 0.7882], ["Zr", 0.9837, 0.5844, 0.8426], ["Zr", 0.3693, 0.7066, 0.8539], ["Zr", 0.4336, 0.5745, 0.7622], ["Zr", 0.0163, 0.3924, 0.6701], ["O", 0.6542, 0.1289, 0.7043], ["O", 0.8899, 0.0126, 0.4671], ["Zr", 0.5716, 0.7277, 0.6687], ["O", 0.8153, 0.0592, 0.6348], ["O", 0.8862, 0.2152, 0.7939], ["O", 0.2901, 0.8429, 0.8294], ["O", 0.1032, 0.9722, 0.5118], ["Zr", 0.0529, 0.95, 0.5695], ["Zr", 0.1726, 0.6177, 0.9187], ["O", 0.5029, 0.2586, 0.8619], ["O", 0.5332, 0.7324, 0.876], ["O", 0.1521, 0.6696, 0.8544], ["O", 0.0261, 0.7024, 0.697], ["O", 0.2142, 0.0233, 0.7617], ["O", 0.5886, 0.3215, 0.6688], ["O", 0.0419, 0.2823, 0.9358], ["O", 0.5013, 0.4727, 0.8959], ["O", 0.251, 0.4547, 0.8962], ["O", 0.1936, 0.7135, 0.4912], ["O", 0.3836, 0.9427, 0.5729], ["Zr", 0.4408, 0.2855, 0.6385], ["Zr", 0.5075, 0.0602, 0.575], ["O", 0.4535, 0.7353, 0.7896], ["Zr", 0.1322, 0.8575, 0.7083], ["Zr", 0.4133, 0.5369, 0.5868], ["Zr", 0.7733, 0.6025, 0.6168], ["O", 0.2662, 0.2566, 0.4937], ["O", 0.0671, 0.6039, 0.5749], ["O", 0.3734, 0.5472, 0.8245], ["O", 0.0344, 0.6604, 0.7854], ["Zr", 0.0111, 0.3338, 0.7848], ["O", 0.746, 0.7849, 0.9008], ["Zr", 0.1162, 0.8156, 0.8114], ["Zr", 0.5479, 0.282, 0.7322], ["O", 0.0691, 0.4868, 0.4928], ["Zr", 0.596, 0.872, 0.9153], ["O", 0.8752, 0.395, 0.9803], ["O", 0.6954, 0.2421, 0.5904], ["O", 0.6792, 0.5919, 0.6661], ["O", 0.5534, 0.8325, 0.7235], ["O", 0.6635, 0.9689, 0.5693], ["Zr", 0.3766, 0.9129, 0.7768], ["Zr", 0.2359, 0.1434, 0.7166], ["O", 0.6692, 0.7496, 0.6096], ["O", 0.8061, 0.7344, 0.7431], ["O", 0.5284, 0.002, 0.8862], ["O", 0.5211, 0.1892, 0.5322], ["O", 0.3183, 0.6975, 0.912], ["O", 0.5416, 0.9275, 0.8028], ["Zr", 0.9051, 0.8532, 0.9015], ["O", 0.3102, 0.6724, 0.5659], ["Zr", 0.9879, 0.0976, 0.6626], ["Zr", 0.0519, 0.6695, 0.6315], ["O", 0.9616, 0.7723, 0.8516], ["O", 0.3621, 0.4518, 0.6388], ["Zr", 0.6372, 0.7852, 0.7783], ["O", 0.0365, 0.5041, 0.9006], ["Zr", 0.7793, 0.8879, 0.6146], ["O", 0.0814, 0.1426, 0.4509], ["O", 0.4473, 0.6365, 0.7023], ["O", 0.6257, 0.6094, 0.4725], ["Zr", 0.7546, 0.9532, 0.5132], ["Zr", 0.542, 0.9874, 0.6891], ["Zr", 0.8763, 0.4193, 0.9167], ["O", 0.1695, 0.0175, 0.681], ["O", 0.7722, 0.2687, 0.9037], ["O", 0.5047, 0.411, 0.7711], ["O", 0.2605, 0.267, 0.8507], ["O", 0.2946, 0.4551, 0.5487], ["O", 0.8838, 0.9259, 0.5591], ["O", 0.7122, 0.3275, 0.7516], ["O", 0.4679, 0.8776, 0.6478], ["Zr", 0.3815, 0.2957, 0.5356], ["Zr", 0.6062, 0.3339, 0.9043], ["O", 0.1042, 0.9722, 0.8336], ["Zr", 0.6548, 0.3534, 0.5473], ["O", 0.9291, 0.3498, 0.862], ["O", 0.0471, 0.084, 0.6047], ["O", 0.7409, 0.9486, 0.7654], ["O", 0.0392, 0.7531, 0.94], ["Zr", 0.6675, 0.6109, 0.878], ["O", 0.8952, 0.0167, 0.8878], ["O", 0.7, 0.6671, 0.8223], ["O", 0.1055, 0.2366, 0.6815], ["O", 0.1381, 0.5143, 0.6539], ["O", 0.843, 0.5735, 0.8836], ["O", 0.4991, 0.3831, 0.5824], ["O", 0.9939, 0.434, 0.7287], ["O", 0.7144, 0.498, 0.5722], ["O", 0.3844, 0.8692, 0.4718], ["O", 0.5363, 0.1105, 0.635], ["O", 0.6713, 0.4468, 0.848], ["Zr", 0.9356, 0.6171, 0.741], ["O", 0.6033, 0.9924, 0.4864], ["O", 0.1728, 0.559, 0.9763], ["O", 0.7196, 0.1173, 0.8306], ["O", 0.2837, 0.5191, 0.7345], ["O", 0.6837, 0.9802, 0.9534], ["O", 0.4026, 0.0198, 0.7223], ["O", 0.8722, 0.5043, 0.7915], ["Zr", 0.8589, 0.9001, 0.7218], ["Zr", 0.3786, 0.4015, 0.8593], ["O", 0.2261, 0.7391, 0.6618], ["O", 0.8895, 0.2693, 0.6574], ["O", 0.7121, 0.8822, 0.6742], ["O", 0.9702, 0.9191, 0.6711], ["O", 0.7565, 0.7958, 0.4951], ["O", 0.3658, 0.0648, 0.8161], ["O", 0.0126, 0.8751, 0.754], ["Zr", 0.1916, 0.1129, 0.8171], ["O", 0.8817, 0.0817, 0.7204], ["Zr", 0.8678, 0.1723, 0.8595], ["O", 0.5463, 0.2637, 0.9557], ["O", 0.8935, 0.7445, 0.6164], ["O", 0.511, 0.4166, 0.5027]]}, "definitions": "The barrier for holes is the channel's valence edge less the insulator's, and that for electrons is the insulator's conduction edge less the channel's. By our own rule, the glass's valence edge passes over one filled level for every 20 anions, which in oxides usually puts it 0.2 to 0.7 eV under the highest, and with nitrogen can put it further. Its conduction edge passes over up to as many empty levels that are spread over fewer than ten atoms.", "notes_on_the_results": {"caveats": ["The channel has next to no gap in this calculation, and any that the real one has would lower the barrier for electrons."]}, "run_times": ["r²SCAN and HSE06 on the channel's crystal in our DFT code (8 atoms): 55 s on 16 vCPUs (Intel Xeon).", "melt, quench and vibrations of the glass with PET-MAD, 6 runs (99 atoms): 888 to 1,535 s each on 4 vCPUs (AMD EPYC, Intel Xeon).", "r²SCAN relaxation of the glass in our DFT code, 6 runs (99 atoms): 70 to 394 s each on 16 vCPUs (AMD EPYC, Intel Xeon).", "levels of the glass in our DFT code, once with HSE06 and twice with dielectric-dependent PBE0, 6 runs (99 atoms): 195 to 486 s each on 16 vCPUs (AMD EPYC, Intel Xeon).", "melt and quench of the insulator on the channel with PET-MAD, 10 runs (233 atoms): 625 to 1,670 s each on 16 vCPUs (AMD EPYC, Intel Xeon).", "r²SCAN relaxation of the stack in our DFT code, 10 runs (233 atoms): 203 to 635 s each on 16 vCPUs (AMD EPYC, Intel Xeon)."]}